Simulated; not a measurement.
{"formula": "LiGaSiO4", "space_group": "R3", "property": "spin–orbit splittings at the band edges", "method": {"name": "r²SCAN with spin–orbit coupling", "program": "dft", "known_error": "In our tests on 11 semiconductors with no atom heavier than tellurium, r²SCAN's split-off energies were typically 5% under the measured ones (in Carrier and Wei, arXiv:cond-mat/0403409), while its gaps are usually too narrow, and its spin splittings have had only one test against measurement (Sakano et al., arXiv:1205.3005)."}, "notes": ["The bands, and so the gap, were made self-consistent with spin–orbit coupling, with no atom moved.", "Coordinates of k are in the reciprocal axes of the conventional cell.", "The remaining notes are on the crystal's structure and ground state.", "The gap in r²SCAN is typically 20 to 30% too narrow, by our tests."], "values": {"r²SCAN_gap_without_the_coupling_eV": 4.92, "r²SCAN_gap_with_the_coupling_eV": 4.91, "valence_top_at": "near k = (0, 0, 0.37)", "conduction_bottom_at": "Γ", "valence_spin_splitting_meV": 1, "conduction_spin_splitting_meV": 0, "conduction_spin_splitting_coefficient_α_eV_Å": "under 0.05"}, "structure": {"cell": {"a": 13.642, "c": 9.082}, "sites": [["Li", "9b", 0.0168, 0.2069, 0], ["Li", "9b", 0.143, 0.6881, 0.1639], ["Ga", "9b", 0.0194, 0.2152, 0.3319], ["Ga", "9b", 0.1376, 0.6805, 0.4985], ["Si", "9b", 0.0126, 0.2099, 0.6666], ["Si", "9b", 0.1373, 0.6833, 0.833], ["O", "9b", 0.0016, 0.3235, 0.6655], ["O", "9b", 0.0123, 0.6714, 0.8334], ["O", "9b", 0.0733, 0.2034, 0.5141], ["O", "9b", 0.0818, 0.207, 0.81], ["O", "9b", 0.1038, 0.2149, 0.1759], ["O", "9b", 0.2024, 0.7394, 0.678], ["O", "9b", 0.2109, 0.7576, 0.974], ["O", "9b", 0.2173, 0.7682, 0.342]], "relaxed_in": "r²SCAN", "starting_structure": "a measured one from the Crystallography Open Database"}, "ground_state": {"method": "r²SCAN", "program": "dft", "energy_above_hull_meV_per_atom": 0, "magnetic_order": "none"}, "notes_on_the_results": {"notes": ["Without the coupling, neither edge is a threefold level that lies clear of the other bands, so no split-off energy is given.", "Spins at the valence edge: the band's two branches lie 1.1 meV apart. The edge is a valley away from the k-points at which time reversal makes them meet, so it has no linear coefficient.", "Spins at the conduction edge: the band's two branches lie within 1 meV of each other. Near Γ they have no splitting that is linear in k, or one with a coefficient under 0.05 eV Å."]}, "run_times": {"this_property": ["r²SCAN+SOC single point with band energies (42 atoms, 3×3×3 k-mesh, with a search for the band edges over many further k-points): 1.8 min on 16 vCPUs (AMD EPYC)."]}}